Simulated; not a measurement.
{"formula": "Fe3GeTe2", "space_group": "P6_3/mmc", "property": "plasma frequency and Fermi velocity", "method": {"name": "r²SCAN+rVV10", "program": "The DFT code and BoltzTraP2 26.3.1", "known_error": "In our tests on 28 metals, its plasma frequencies missed the measured ones by 13% in the median and were mostly too high, most of all in the magnets Fe and FeSn, at 1.7 and 2.6 times the measured."}, "notes": ["BoltzTraP2 interpolated the bands from 224 irreducible k-points. The sums over the Fermi surface are at 300 K, without spin–orbit coupling. The plasma frequency is Drude's, unscreened. All electrons are taken to have one mean free path λ, which isn't calculated. Correlations that make electrons heavier are left out.", "These are the figures of the magnetic order that is given, and can change much with that order.", "The remaining notes are on the crystal's structure and ground state.", "r²SCAN+rVV10 can give a metal moments that are too large, or that the real one lacks, and can choose the wrong order."], "structure": {"cell": {"a": 4.033, "c": 16.561}, "sites": [["Fe", "2c", "1/3", "2/3", 0.25], ["Fe", "4e", 0, 0, 0.1768], ["Ge", "2d", "1/3", "2/3", 0.75], ["Te", "4f", "1/3", "2/3", 0.0925]], "relaxed_in": "r²SCAN+rVV10", "starting_structure": "a calculated one from the Materials Cloud three-dimensional crystals database, as copied in the data set Massive Atomic Diversity"}, "values": {"plasma_frequency_eV": 3.24, "rms_fermi_velocity_1e5_m_per_s": 4.62, "resistivity_times_mean_free_path_1e-16_ohm_m2": 22.5, "lowest_plasma_frequency_eV": 2.11, "highest_plasma_frequency_eV": 3.68, "resistivity_times_mean_free_path_along_best_axis_1e-16_ohm_m2": 17.4, "resistivity_times_mean_free_path_along_worst_axis_1e-16_ohm_m2": 53.6, "spin_polarisation_of_current_percent": 66}, "ground_state": {"method": "r²SCAN+rVV10", "program": "dft", "energy_above_hull_meV_per_atom": 18, "magnetic_order": "ferromagnetic"}, "notes_on_the_results": {"notes": ["The plasma frequency is 3.68 eV in the ab plane and 2.11 along c, with a root mean square of 3.24.", "The resistivity times λ is 17.4 × 10⁻¹⁶ Ω m² in the ab plane and 53.6 along c, with a harmonic mean of 22.5.", "The mean plasma frequency is 2.95 eV for the majority spin and 1.34 eV for the minority spin, which add in squares. In these sums the two spins have 0.25 and 0.11 states per eV and atom, with root-mean-square velocities of 5.05 and 3.45 × 10⁵ m/s. With one relaxation time, the current's spin polarisation is 66%, in favour of the majority spin."]}, "run_times": {"this_property": ["r²SCAN+rVV10 single point with band energies, 5 runs (12 atoms, 432 k-points, spin-polarised): from 18 s (bands at 38 k-points) to 52 s (bands at 320 k-points) on 16 vCPUs (AMD EPYC), summing to 3.0 min.", "BoltzTraP2, band interpolation and Boltzmann transport, 3 runs (12 atoms, 24 bands): from 7 s (90 irreducible k-points) to 9 s (38 irreducible k-points) on 4 vCPUs (AMD EPYC), summing to 24 s.", "Together these used 50 vCPU-minutes."]}}